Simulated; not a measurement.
{"conductor": "Al (fcc)", "boundary": "Σ77 (8-23)[11-2] symmetric tilt boundary", "disorientation_deg": 48.5, "series": ["The resistance of grain boundaries in Al (fcc): symmetric tilt about [11-2]", "The resistance of the Σ77 (8-23)[11-2] symmetric tilt boundary in cubic conductors"], "method": "Landauer transmission at zero bias between two semi-infinite perfect crystals, from plane-wave PAW DFT in our DFT code, in r²SCAN, PBEsol and LAK (the meta-GGA of Lebeda, Aschebrock and Kümmel), all on one structure. The junction's potential comes from a slab of 245 atoms, with about 15 Å or more of each crystal, k-points that span 38 Å or more, a Gaussian smearing of 0.1 eV and no search for lower electronic states. Each crystal's potential comes from a bulk run of its own. The plane waves fade out smoothly around 300 eV in r²SCAN, 300 eV in PBEsol and 570 eV in LAK. The conductance per area, G, is averaged over the electrons' energies at 300 K, with the atoms at rest, and is summed over 533 inequivalent k-points in r²SCAN, which the program refined. With G₁ and G₂ the perfect crystals' ballistic conductances, the specific resistance is 1/G − (1/G₁ + 1/G₂)/2, a formula that takes the arriving electrons' directions to be randomised. 1 fΩ m² is 10⁻¹⁵ Ω m². In r²SCAN, PBEsol and LAK we left out the program's second self-consistent run, at 300 K and on refined k-points.", "structure_found_by": "The clean boundary is flat, ordered and at 0 K. 632 trials on interatomic potentials, ranked by the learned potential PET-MAD, proposed its forms. r²SCAN relaxed the best in a periodic bicrystal, whose boundaries are about 14 Å apart, and this is the lowest that ended soundly, or the simplest that ties with it. It was then set between two perfect crystals at r²SCAN's lattice, which were held at the offset of that bicrystal's grains, and r²SCAN relaxed the 26 Å between them again, in a slab with about 7 Å or more of each.", "tests": "On 15 ordered grain boundaries in 11 conductors, 25 Å of each crystal in the slab changed the resistance by at most 0.5%. Relaxing a region about 10 Å thicker around each of those boundaries changed its resistance by at most 2%. As a second code, SIESTA with TBtrans repeated 200 of our smaller ordered boundaries in PBEsol, on the same structures and by the same formula. Of those, 95 had a guest, and 183 were drawn at random. It gave no result on 2 more. Our DFT code's whole resistance differed from SIESTA's by a median 1.3%, and by at most 20%.", "lab_check": "This method missed its lab check. As a share of what measured polycrystals show for each boundary crossed, which is itself uncertain by up to twofold, the median resistance of clean coincidence boundaries was about 90% in Al, 20% in Cu and 20% in Ni. Against less certain measurements it was about 50% in Au and 80% in Mo. Aluminium's coherent twin resisted 9 times as much as in its one measurement, in each of two programs. Earlier studies by this method missed too, as real boundaries in bulk metals resisted more than the calculated ones.", "results": {"r²SCAN": {"specific_resistance_fOhm_m2": 0.294, "conductance_per_fOhm_m2": 1.011, "perfect_crystal's_ballistic_conductance_per_fOhm_m2": 1.44, "percent_of_channels_reflected": 29.7, "program's_estimate_of_the_k_sum's_error_in_the_conductance_percent": 0.7}, "PBEsol": {"specific_resistance_fOhm_m2": 0.261, "conductance_per_fOhm_m2": 1.084, "perfect_crystal's_ballistic_conductance_per_fOhm_m2": 1.51, "percent_of_channels_reflected": 28.3, "program's_estimate_of_the_k_sum's_error_in_the_conductance_percent": 0.6}, "LAK": {"specific_resistance_fOhm_m2": 0.303, "conductance_per_fOhm_m2": 0.9873, "perfect_crystal's_ballistic_conductance_per_fOhm_m2": 1.41, "percent_of_channels_reflected": 29.9, "program's_estimate_of_the_k_sum's_error_in_the_conductance_percent": 0.7}}, "range_across_methods_as_percent_of_their_mean": 14.6, "resistivity_that_one_such_boundary_across_a_line_every_10_nm_would_add_uOhm_cm": {"r²SCAN": 2.94, "PBEsol": 2.61, "LAK": 3.03}, "copper_calculated_likewise": {"boundary": "Σ77 (8-23)[11-2] symmetric tilt boundary", "specific_resistance_fOhm_m2": {"r²SCAN": 0.144, "PBEsol": 0.142, "LAK": 0.149}, "this_boundary's_over_that": {"r²SCAN": 2.0, "PBEsol": 1.8, "LAK": 2.0}}, "the_boundary": {"about": "In r²SCAN, for the clean boundary in the periodic bicrystal. A bond joins atoms within 3.41 Å. An atom is disturbed if its neighbours lie, as a root mean square, over a tenth of the shortest bond from their places in either grain.", "lattice_constants_A": [3.995, 3.995, 3.995], "energy_J_m2": 0.577, "excess_volume_A3_per_A2": 0.35, "repeat's_area_A2": 70.0, "the_boundary's_plane_is": "a mirror", "disturbed_atoms_per_nm2": 27.1, "net_bonds_missing_per_nm2": 12.9, "shortest_distances_A": {"bicrystal": {"Al–Al": 2.5}, "bulk": {"Al–Al": 2.82}}}, "its_electrons": {"method": "r²SCAN", "percent_reflected_at_0.15_eV_below_the_Fermi_level_at_it_and_0.15_eV_above": [28, 30, 30]}, "structure": {"repeat_in_the_plane_A": [[4.8924, 0.0, 0.0], [-1.6308, 14.3103, 0.0]], "lower_crystal": {"fills_the_heights_below_A": 0.972, "vectors_A": [[-4.8924, 0.0, 0.0], [1.6308, -14.3103, 0.0], [-0.8154, 2.6948, 0.2276]], "atoms_A": [["Al", 1.631, 7.155, 7.004]]}, "atoms_between_A": [["Al", -0.007, 8.642, 1.088], ["Al", -0.826, 11.338, 1.318], ["Al", 3.249, 14.029, 1.544], ["Al", 4.063, 2.415, 1.773], ["Al", 3.245, 5.112, 2.0], ["Al", 2.429, 7.813, 2.226], ["Al", 1.61, 10.508, 2.449], ["Al", 0.791, 13.2, 2.677], ["Al", 1.605, 1.576, 2.904], ["Al", 0.791, 4.268, 3.13], ["Al", -0.022, 6.971, 3.351], ["Al", -0.837, 9.675, 3.581], ["Al", 3.236, 12.367, 3.817], ["Al", 4.045, 0.741, 4.048], ["Al", 3.229, 3.423, 4.27], ["Al", 2.42, 6.13, 4.483], ["Al", 1.605, 8.841, 4.711], ["Al", 0.786, 11.537, 4.952], ["Al", -0.038, 14.218, 5.192], ["Al", 0.777, 2.58, 5.415], ["Al", -0.029, 5.285, 5.612], ["Al", -0.839, 8.006, 5.833], ["Al", 3.232, 10.713, 6.077], ["Al", 2.406, 13.396, 6.332], ["Al", 3.214, 1.739, 6.573], ["Al", 2.411, 4.437, 6.752], ["Al", 1.604, 7.166, 6.96], ["Al", 0.782, 9.886, 7.212], ["Al", -0.038, 12.577, 7.475], ["Al", 0.757, 0.898, 7.743], ["Al", -0.04, 3.586, 7.892], ["Al", 4.054, 6.31, 8.061], ["Al", 3.229, 9.062, 8.315], ["Al", 2.414, 11.769, 8.6], ["Al", 3.188, 0.06, 8.945], ["Al", 2.391, 2.743, 9.079], ["Al", 1.59, 5.457, 9.21], ["Al", 0.787, 8.22, 9.443], ["Al", -0.018, 10.952, 9.727], ["Al", -0.902, 13.527, 10.135], ["Al", -0.059, 1.902, 10.248], ["Al", 4.032, 4.609, 10.331], ["Al", 3.246, 7.35, 10.464], ["Al", 2.442, 10.169, 10.807], ["Al", 1.504, 12.683, 11.402], ["Al", 2.372, 1.072, 11.494], ["Al", 1.565, 3.782, 11.552], ["Al", 0.759, 6.51, 11.634], ["Al", -0.009, 9.353, 11.918], ["Al", -0.975, 11.849, 12.602], ["Al", -0.075, 0.272, 12.645], ["Al", 4.017, 2.993, 12.674], ["Al", 3.2, 5.695, 12.696], ["Al", 2.407, 8.423, 12.757], ["Al", -0.074, 7.627, 14.008], ["Al", 0.781, 4.937, 14.008], ["Al", 1.591, 2.207, 14.008], ["Al", 0.751, 13.757, 14.008], ["Al", 1.435, 10.926, 14.008], ["Al", 2.407, 8.423, 15.258], ["Al", 3.2, 5.695, 15.32], ["Al", 4.017, 2.993, 15.342], ["Al", -0.075, 0.272, 15.371], ["Al", -0.975, 11.849, 15.414], ["Al", -0.009, 9.353, 16.098], ["Al", 0.759, 6.51, 16.382], ["Al", 1.565, 3.782, 16.464], ["Al", 2.372, 1.072, 16.522], ["Al", 1.504, 12.683, 16.614], ["Al", 2.442, 10.169, 17.209], ["Al", 3.246, 7.35, 17.551], ["Al", 4.032, 4.609, 17.685], ["Al", -0.059, 1.902, 17.768], ["Al", -0.902, 13.527, 17.881], ["Al", -0.018, 10.952, 18.288], ["Al", 0.787, 8.22, 18.573], ["Al", 1.59, 5.457, 18.806], ["Al", 2.391, 2.743, 18.937], ["Al", 3.188, 0.06, 19.071], ["Al", 2.414, 11.769, 19.416], ["Al", 3.229, 9.062, 19.701], ["Al", 4.054, 6.31, 19.955], ["Al", -0.04, 3.586, 20.124], ["Al", 0.757, 0.898, 20.273], ["Al", -0.038, 12.577, 20.541], ["Al", 0.782, 9.886, 20.803], ["Al", 1.604, 7.166, 21.056], ["Al", 2.411, 4.437, 21.264], ["Al", 3.214, 1.739, 21.443], ["Al", 2.406, 13.396, 21.684], ["Al", 3.232, 10.713, 21.939], ["Al", -0.839, 8.006, 22.183], ["Al", -0.029, 5.285, 22.404], ["Al", 0.777, 2.58, 22.601], ["Al", -0.038, 14.218, 22.824], ["Al", 0.786, 11.537, 23.064], ["Al", 1.605, 8.841, 23.305], ["Al", 2.42, 6.13, 23.533], ["Al", 3.229, 3.423, 23.745], ["Al", 4.045, 0.741, 23.968], ["Al", 3.236, 12.367, 24.199], ["Al", -0.837, 9.675, 24.435], ["Al", -0.022, 6.971, 24.665], ["Al", 0.791, 4.268, 24.886], ["Al", 1.605, 1.576, 25.112], ["Al", 0.791, 13.2, 25.339], ["Al", 1.61, 10.508, 25.567], ["Al", 2.429, 7.813, 25.79], ["Al", 3.245, 5.112, 26.015], ["Al", 4.063, 2.415, 26.243], ["Al", 3.249, 14.029, 26.472], ["Al", -0.826, 11.338, 26.697], ["Al", -0.007, 8.642, 26.928]], "upper_crystal": {"fills_the_heights_above_A": 27.044, "vectors_A": [[4.8924, 0.0, 0.0], [-1.6308, 14.3103, 0.0], [0.8154, -2.6948, 0.2276]], "atoms_A": [["Al", 1.631, 7.155, 21.012]]}}, "run_times": ["r²SCAN relaxation between two leads, in our DFT code (175 atoms): 107 s on 32 vCPUs (AMD EPYC 9755).", "r²SCAN transmission in our DFT code (245 atoms): 3,126 s on 32 vCPUs (Intel Xeon).", "PBEsol transmission in our DFT code (245 atoms): 1,645 s on 32 vCPUs (Intel Xeon).", "LAK transmission in our DFT code (245 atoms): 2,860 s on 32 vCPUs (AMD EPYC 9755)."]}